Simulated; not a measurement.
{"formula": "Ca6In2O", "space_group": "Fm-3m", "property": "orbital make-up of the electronic states", "method": {"name": "r²SCAN, with Löwdin's projections of the states", "program": "our DFT code", "known_error": "In our tests on 61 crystals, our DFT code and VASP agreed within 0.05 eV on a centre and 1 point on a share nine times in ten, but another choice of orbitals often changes a share by 10 to 60% of itself, and typically moves a centre by 0.1 eV, or by 0.3 for an early metal's d and 0.7 for a metal's p."}, "notes": ["Our DFT code projects the states on free atoms' orbitals, made orthogonal by Löwdin's method, and our own script averages over energy, so counts and shares are approximate.", "A shell's centre is the mean energy of the middle 80% of its filled states, over all its element's atoms, and its marks are the means around their 10% and 90% points. Its count includes its share of the bonds, so a formally empty shell has one too.", "What a shell has below the lowest energy that is counted, as in the 2s bands of N, O and F, is left out, so its count can be short.", "Energies are from the Fermi level, and states are counted down to −12 eV, or −17 for In 5s. A shell may have gaps between its marks, so its centre is a mean and needn't be a level. Weight in a distant band can pull a mark far out, and the centre too.", "Densities of states are of both spins, and are converged to about 5%, except beside narrow peaks and in dips. Those at the Fermi level are averaged over about 0.1 eV, so beside a steep edge they take in its tail.", "The rest of the states lies in shells that aren't named, such as most elements' outer s, or in no orbital, as between the atoms. Most metals' empty p shells aren't projected on, so their neighbours' counts and shares take in part of that weight.", "The empty d shell of Ca is projected on for the shares, and not for the counts.", "The d shell of Ca is wide enough to take in part of the neighbours' states, so its weight at the Fermi level can be too high.", "These states are calculated without spin–orbit coupling, which would split In 5p.", "The remaining notes are on the crystal's structure and ground state.", "r²SCAN can give a metal moments that are too large, or that the real one lacks, and can choose the wrong order."], "structure": {"cell": {"a": 9.946}, "sites": [["Ca", "24e", 0.2406, 0, 0], ["In", "8c", 0.25, 0.25, 0.25], ["O", "4a", 0, 0, 0]], "relaxed_in": "r²SCAN", "starting_structure": "a calculated one from the Alexandria database"}, "values": {"filled_shells": {"In 5s": {"electrons_per_atom": 1.6, "centre_eV": -5.1, "lower_mark_eV": -5.9, "upper_mark_eV": -3.0}, "In 5p": {"electrons_per_atom": 3.8, "centre_eV": -1.03, "lower_mark_eV": -2.2, "upper_mark_eV": -0.2}, "O 2p": {"electrons_per_atom": 5.4, "centre_eV": -5.29, "lower_mark_eV": -5.6, "upper_mark_eV": -4.8}}, "states_at_the_fermi_level_per_eV_per_atom": 0.5, "mean_states_per_eV_per_atom_in_ranges_from_the_fermi_level": {"−1.5 to 0 eV": 0.59, "−0.3 to 0 eV": 0.66, "0 to 0.3 eV": 0.41, "0 to 1.5 eV": 0.54}, "shares_at_the_fermi_level_percent": {"Ca 3d": 48, "In 5p": 45, "the rest": 6}, "states_at_the_fermi_level_per_eV_per_atom_of_its_element": {"Ca 3d": 0.36, "In 5s": 0.01, "In 5p": 1.0, "O 2p": 0.006}}, "ground_state": {"method": "r²SCAN", "program": "our DFT code", "energy_above_hull_meV_per_atom": 46, "magnetic_order": "ferromagnetic"}, "notes_on_the_results": {"notes": ["Within 1.5 eV of the Fermi level the density of states, per eV and atom and averaged over about 0.1 eV, is highest (1.38) at +1.45 eV. Within 1.5 eV of the Fermi level it is lowest (0.14) at +0.70 eV."]}, "run_times": {"this_property": ["Our DFT code, r²SCAN single point with density of states, 4 runs (9 atoms, 12×12×12 k-mesh for the density of states, spin-polarised): from 26 s (6×6×6 k-mesh) to 43 s (10×10×10 k-mesh) on 16 vCPUs (AMD EPYC), summing to 2.3 min.", "Of these, the runs added for the analysis of the shells (methods run: r²SCAN) used 18 vCPU-minutes.", "Of these, the runs added for the analysis of the Fermi level (methods run: r²SCAN) used 18 vCPU-minutes.", "A calculation may also rest on runs that weren't added for it."]}}